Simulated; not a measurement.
{"formula": "RbKIn2O2", "space_group": "Cm", "property": "spin–orbit splittings at the band edges", "method": {"name": "r²SCAN with spin–orbit coupling", "program": "dft", "known_error": "In our tests on 11 semiconductors with no atom heavier than tellurium, r²SCAN's split-off energies were typically 5% under the measured ones (in Carrier and Wei, arXiv:cond-mat/0403409), while its gaps are usually too narrow, and its spin splittings have had only one test against measurement (Sakano et al., arXiv:1205.3005)."}, "notes": ["The bands, and so the gap, were made self-consistent with spin–orbit coupling, with no atom moved.", "Coordinates of k are in the reciprocal axes of the conventional cell.", "The remaining notes are on the crystal's structure and ground state.", "The gap of an oxide of Zn, Cd, In or tetravalent Sn in r²SCAN is often half the real one."], "values": {"r²SCAN_gap_without_the_coupling_eV": 0.83, "r²SCAN_gap_with_the_coupling_eV": 0.82, "valence_top_at": "near k = (0, 0.45, 0.01)", "conduction_bottom_at": "near k = (0.76, 0, 0.36)", "valence_spin_splitting_meV": 2, "conduction_spin_splitting_meV": 5}, "structure": {"cell": {"a": 13.467, "b": 3.508, "c": 6.362, "beta": 106}, "sites": [["Rb", "2a", 0, 0, 0], ["K", "2a", 0.2371, 0, 0.6796], ["In", "2a", 0.4642, 0, 0.4867], ["In", "2a", 0.7648, 0, 0.1918], ["O", "2a", 0.365, 0, 0.1467], ["O", "2a", 0.8625, 0, 0.5353]], "relaxed_in": "r²SCAN", "starting_structure": "a calculated one from the Open Quantum Materials Database"}, "ground_state": {"method": "r²SCAN", "program": "dft", "energy_above_hull_meV_per_atom": 45, "magnetic_order": "none"}, "notes_on_the_results": {"notes": ["Without the coupling, neither edge is a threefold level that lies clear of the other bands, so no split-off energy is given.", "Spins at the valence edge: the band's two branches lie 1.7 meV apart. The edge is a valley away from the k-points at which time reversal makes them meet, so it has no linear coefficient.", "Spins at the conduction edge: the band's two branches lie 5.3 meV apart. The edge is a valley away from the k-points at which time reversal makes them meet, so it has no linear coefficient."]}, "run_times": {"this_property": ["r²SCAN+SOC single point with band energies (6 atoms, 120 k-points, with a search for the band edges over many further k-points): 12 s on 16 vCPUs (AMD EPYC)."]}}